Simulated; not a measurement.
{"formula": "Ba3CaTiWO9", "space_group": "P6_3mc", "property": "lattice thermal conductivity", "of": {"temperature_K": 300}, "method": {"name": "harmonic phonons by finite displacements in r²SCAN", "program": "Our DFT code for the forces and phonopy 4.13 for the interpolation, with our own scripts for the force constants and sums", "known_error": "In our tests of r²SCAN, 11 of 136 crystals with a measured structure had an imaginary mode, and in 7 crystals whose lowest mode was at 20i to 73i cm⁻¹, VASP's lay within 9 cm⁻¹ of it."}, "notes": ["The values leave out spin–orbit coupling.", "The remaining notes are on the crystal's structure and ground state.", "In a wide-gap oxide of Ti, V, Nb, Ta, Mo or W, the gap in r²SCAN is typically 0 to 15% below the measured edge of absorption, by our tests."], "caution": "Some of these results are doubtful; see the notes after them.", "values": {"conductivity_W_per_m_K": null}, "structure": {"cell": {"a": 5.927, "c": 14.751}, "sites": [["Ba", "2a", 0, 0, 0], ["Ba", "2b", "1/3", "2/3", 0.1365], ["Ba", "2b", "1/3", "2/3", 0.8444], ["Ca", "2a", 0, 0, 0.2436], ["Ti", "2b", "1/3", "2/3", 0.5977], ["W", "2b", "1/3", "2/3", 0.4038], ["O", "6c", 0.1749, 0.8251, 0.6527], ["O", "6c", 0.1781, 0.8219, 0.3379], ["O", "6c", 0.4817, 0.5183, 0.4902]], "relaxed_in": "r²SCAN", "starting_structure": "a calculated one from the Materials Project"}, "ground_state": {"method": "r²SCAN", "program": "our DFT code", "energy_above_hull_meV_per_atom": 20, "magnetic_order": "none"}, "notes_on_the_results": {"notes": ["No conductivity was calculated, since the Boltzmann equation needs every phonon to be real.", "There are imaginary modes at 3 of the 4 wavevectors that were calculated. The lowest calculated mode is 75i cm⁻¹ at Γ. It has 100% of its kinetic energy on O, and moves the atoms mostly perpendicular to c. O moves furthest. So the crystal would distort at 0 K, unless zero-point motion prevents it. Heat can make such a structure stable, which harmonic phonons can't show."]}, "run_times": {"this_property": ["Our DFT code, r²SCAN single point (30 atoms, 72 k-points): 42 s on 4 vCPUs (AMD EPYC).", "Our DFT code, r²SCAN single point, 90 runs: from 23 s (30 atoms, 72 k-points) to 81 s (60 atoms, 36 k-points) on 16 vCPUs (AMD EPYC), summing to 69 min.", "Our DFT code, r²SCAN DFPT permittivity and Born charges with their ground state (30 atoms, 32 k-points, further k-points of its own for the field's response): 29 s on 16 vCPUs (AMD EPYC).", "phonopy, phonon spectrum and thermal properties from given force constants (30 atoms): 6 s on 4 vCPUs (AMD EPYC).", "phonopy, phonon density of states from given force constants (30 atoms): 3 s on 4 vCPUs (AMD EPYC).", "Together these used 19 vCPU-hours."]}}